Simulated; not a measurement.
{"material": "amorphous SiO₂/largely crystalline HfO₂ with an oxide layer of 50% Pa and 50% Ta, at 3.6×10¹⁴ cations/cm²", "family": "thinner and thicker dipole layers between amorphous silica and largely crystalline hafnia", "design": {"dopant": "Ta", "codopant": "Pa", "share": 50, "cations": 4}, "added_cations_1e14_per_cm2": {"Pa": 1.81, "Ta": 1.81}, "method": "Learned potentials made this structure. NEP89 quenched the two films, and PET-MAD relaxed them, and then, with every mass set to 25 u, melted the middle of the stack at 5000 K, held it at 3200 K for 4.5 ps, cooled it to 1400 K in 9 ps and then to 100 K, and relaxed it. r²SCAN at 500 eV (PAW, Γ point, dipole correction) then relaxed it for up to 12 steps, towards 0.12 eV/Å. Atoms tagged 0 stayed where the potentials put them, and those tagged 2 moved as one body. The undoped stacks' and crystalline oxides' values were calculated beforehand in the DFT code, with the same PAW files. A threshold shift is the vacuum step of a blank, which is the same stack with a layer of HfO₂, less this stack's. The blank's layer has as many cations as this one. What HSE06 adds to the blank is taken from a blank with eight. No cell was tested for whether bonds still join the silica to the hafnia.", "check_against_measurements": "At this dose the method failed its check. With La, Al and Y, mean shifts from the blank were 0.165 V off, where predicting no shift gives 0.166, though the three came out in the measured order. From the stack with no layer, which wasn't the check's zero, they were 0.05 V off. The measured values were interpolated or scaled from other doses, and the other elements and quantities are unchecked at this one. No measured shift was compared for Pa. Measured with Ta alone, in other stacks: about +0.1 V from a cap of unknown dose (Sato et al., VLSI Symposium 2008).", "limits": "There is no silicon channel, gate metal or fixed charge, and the layer was put at the interface by hand. The potentials have no explicit long-range electrostatics. PET-MAD's energies favour large dipoles more than r²SCAN's do, so it probably exaggerates differences between layers. The slab's free faces can set its gap. The melt's height is fixed by an assumed volume for each oxide, which the added thickness mostly repeats.", "note": "This is one small glass. Its step scatters from glass to glass by 0.6 to 1.2 V, depending on the layer, so only the mean of many is a prediction. A state's shares are as the DFT code divides it among the atoms, and another division would give other shares.", "zero_of_the_shifts": "The blank only adds HfO₂ to HfO₂, which should shift nothing, yet its vacuum step lies 0.21 ± 0.05 V from that of the stack with no layer, for an unknown cause. So the zero of these shifts is unsure by about that much, and those from the blank were mostly more negative than the measured ones.", "threshold_shift_of_all_cells_V": {"mean": -0.216, "standard_error": 0.064, "cells": 125, "mean_from_the_stack_with_no_layer": -0.003}, "r2SCAN": {"vacuum_step_hafnia_less_silica_eV": -1.528, "slab_gap_eV": 2.935, "highest_filled_state_shares": {"O": 0.93, "Si": 0.0, "Hf": 0.04, "Pa": 0.03, "Ta": 0.0}, "lowest_empty_state_shares": {"O": 0.08, "Si": 0.0, "Hf": 0.0, "Pa": 0.91, "Ta": 0.0}, "threshold_shift_V": 0.258, "largest_force_left_eV_per_angstrom": 0.094, "dopants": {"Pa": {"effective_coordination_number": 4.72, "oxygen_bond_angstrom": 2.139, "share_of_its_oxygens_on_Si": 0.4, "share_of_its_oxygens_on_Hf": 0.6}, "Ta": {"effective_coordination_number": 4.47, "oxygen_bond_angstrom": 1.894, "share_of_its_oxygens_on_Si": 0.25, "share_of_its_oxygens_on_Hf": 0.62}}, "Si_O_Si_bridges": 45, "oxygens_on_one_Si": 6, "O_O_bonds": 0}, "structure_from_the_learned_potentials": {"cell_angstrom": [10.5, 10.5, 28.0], "elements": "O O Si Si O O O O O Si O O O Si Si Si O O Si O Si O O Si O Si O Si O O O O O O O Si Si O Si O Si Si Si O O O Si Si O Si O O O O Si O O Si O O O O O O Si O O O O O Si O Hf O O O O Hf Hf Hf O O O O O Hf O Hf O Hf O O O O Hf Hf O O Hf O O O Hf Hf Hf O O O O Hf O O Hf O O Hf Hf O O O O O O O O Hf O Hf O O O O Hf O O O Hf Hf O Hf O O Hf O O O O O O O Pa O Ta Pa O O O Ta", "tags": "01011100010100111110101100111011011000000010000101000001101110110101001122121222111121212111222212121112122211222112112212211112111212212221121211111111111111", "positions_angstrom": [[4.548, 9.423, 6.204], [9.898, 3.634, 9.169], [1.286, 8.733, 8.813], [0.5, 2.54, 9.65], [3.121, 9.256, 12.289], [3.326, 0.721, 10.47], [8.358, 1.677, 8.375], [8.595, 7.397, 7.668], [8.01, 4.345, 7.48], [4.65, 6.301, 10.218], [7.079, 8.586, 5.715], [10.203, 1.641, 10.726], [4.397, 6.359, 8.591], [4.321, 5.8, 7.095], [4.496, 8.406, 12.411], [2.333, 10.25, 11.317], [9.086, 8.759, 9.881], [8.571, 5.401, 12.21], [10.112, 5.981, 12.408], [0.946, 1.65, 8.357], [9.372, 7.385, 9.053], [2.76, 8.645, 8.126], [5.869, 1.284, 9.583], [4.274, 3.238, 12.668], [8.089, 6.135, 5.489], [7.242, 4.876, 6.135], [5.562, 9.476, 13.035], [4.329, 1.824, 9.801], [3.814, 7.142, 19.299], [6.336, 0.711, 5.233], [4.686, 7.773, 10.908], [3.348, 5.489, 10.762], [6.229, 2.314, 7.272], [7.539, 7.755, 11.686], [4.586, 1.845, 13.472], [0.662, 1.818, 6.746], [0.393, 9.435, 6.139], [3.767, 2.085, 8.206], [6.037, 2.273, 5.674], [2.039, 2.406, 6.17], [8.977, 3.139, 7.944], [6.831, 1.205, 8.273], [10.181, 0.804, 12.101], [0.237, 0.528, 5.84], [6.647, 10.227, 7.652], [4.456, 2.57, 5.534], [3.451, 2.866, 6.789], [8.945, 8.583, 11.491], [1.895, 8.942, 5.697], [2.161, 4.499, 11.268], [9.952, 2.892, 6.661], [6.951, 3.549, 5.163], [3.434, 4.455, 7.071], [9.718, 8.455, 5.546], [8.378, 7.651, 6.081], [4.529, 2.941, 11.018], [1.807, 3.323, 10.19], [3.227, 8.516, 6.552], [9.15, 10.043, 12.112], [0.757, 5.264, 11.507], [1.249, 0.445, 12.318], [3.613, 6.975, 6.224], [0.549, 5.562, 17.014], [6.138, 5.682, 10.661], [6.135, 9.835, 6.154], [8.637, 6.186, 9.846], [0.512, 7.299, 8.99], [10.09, 7.574, 12.067], [0.296, 9.447, 7.752], [5.799, 5.492, 6.529], [7.616, 6.202, 11.121], [1.43, 9.458, 10.226], [1.394, 0.099, 21.308], [5.229, 8.853, 20.828], [8.405, 5.495, 17.23], [0.026, 0.103, 22.78], [2.578, 3.886, 15.66], [9.231, 1.848, 22.408], [1.393, 7.099, 21.306], [9.231, 8.847, 22.41], [2.69, 3.769, 12.631], [1.074, 7.14, 19.134], [6.164, 0.069, 19.141], [9.052, 7.212, 18.887], [5.274, 7.102, 22.786], [5.104, 8.663, 18.703], [8.086, 0.098, 22.836], [4.757, 5.411, 18.762], [2.506, 1.849, 21.024], [9.982, 5.431, 18.71], [1.142, 1.814, 17.159], [7.292, 0.504, 15.152], [0.026, 7.102, 22.781], [8.086, 3.599, 22.835], [3.978, 8.847, 22.411], [6.642, 7.099, 21.312], [5.622, 4.717, 16.967], [10.479, 5.355, 20.823], [2.234, 0.075, 17.086], [7.754, 1.849, 21.024], [1.076, 8.854, 17.07], [9.008, 0.155, 18.888], [7.409, 3.754, 17.318], [1.394, 3.599, 21.307], [7.625, 0.108, 17.335], [8.085, 7.098, 22.837], [5.274, 0.101, 22.785], [7.755, 5.35, 21.023], [3.386, 10.366, 15.405], [5.202, 1.967, 18.793], [7.756, 8.848, 21.024], [5.274, 3.601, 22.787], [3.978, 5.348, 22.413], [3.917, 3.524, 19.136], [1.073, 3.562, 19.133], [3.979, 1.848, 22.413], [7.568, 7.334, 17.194], [6.407, 7.023, 18.947], [10.479, 8.853, 20.824], [5.228, 5.354, 20.829], [2.432, 6.605, 15.489], [0.026, 3.6, 22.779], [2.833, 3.6, 22.835], [8.818, 8.906, 17.024], [7.644, 3.421, 15.273], [10.262, 1.815, 18.668], [6.418, 3.656, 19.187], [6.643, 0.098, 21.313], [6.252, 9.126, 17.012], [9.063, 3.518, 18.627], [6.479, 1.86, 17.255], [2.834, 0.098, 22.835], [2.505, 7.301, 17.589], [10.479, 1.854, 20.822], [2.507, 8.849, 21.02], [1.1, 0.113, 19.116], [9.23, 5.349, 22.409], [6.642, 3.599, 21.312], [5.227, 1.854, 20.829], [2.506, 3.331, 17.677], [3.665, 1.556, 17.573], [2.833, 7.099, 22.834], [10.237, 8.88, 18.649], [2.506, 5.349, 21.022], [0.126, 5.804, 13.918], [5.038, 4.419, 13.494], [10.416, 3.527, 15.25], [9.574, 1.686, 13.309], [6.736, 6.775, 15.411], [4.544, 7.209, 16.916], [4.869, 5.937, 15.128], [4.386, 7.23, 13.511], [9.083, 2.334, 15.019], [5.284, 0.242, 14.714], [9.13, 1.534, 16.753], [3.373, 9.313, 18.085], [2.956, 5.315, 17.826], [1.218, 5.149, 15.334]]}, "structure_after_r2SCAN": {"cell_angstrom": [10.5, 10.5, 28.0], "elements": "O O Si Si O O O O O Si O O O Si Si Si O O Si O Si O O Si O Si O Si O O O O O O O Si Si O Si O Si Si Si O O O Si Si O Si O O O O Si O O Si O O O O O O Si O O O O O Si O Hf O O O O Hf Hf Hf O O O O O Hf O Hf O Hf O O O O Hf Hf O O Hf O O O Hf Hf Hf O O O O Hf O O Hf O O Hf Hf O O O O O O O O Hf O Hf O O O O Hf O O O Hf Hf O Hf O O Hf O O O O O O O Pa O Ta Pa O O O Ta", "tags": "01011100010100111110101100111011011000000010000101000001101110110101001122121222111121212111222212121112122211222112112212211112111212212221121211111111111111", "positions_angstrom": [[4.548, 9.423, 6.204], [9.892, 3.63, 9.174], [1.286, 8.733, 8.813], [0.502, 2.54, 9.631], [3.101, 9.182, 12.256], [3.358, 0.676, 10.465], [8.358, 1.677, 8.375], [8.595, 7.397, 7.668], [8.01, 4.345, 7.48], [4.649, 6.312, 10.204], [7.079, 8.586, 5.715], [10.234, 1.568, 10.653], [4.397, 6.359, 8.591], [4.321, 5.8, 7.095], [4.518, 8.404, 12.36], [2.349, 10.221, 11.307], [9.08, 8.738, 9.89], [8.536, 5.335, 12.149], [10.075, 5.904, 12.34], [0.946, 1.65, 8.357], [9.375, 7.378, 9.048], [2.76, 8.645, 8.126], [5.873, 1.268, 9.583], [4.245, 3.204, 12.547], [8.089, 6.135, 5.489], [7.242, 4.876, 6.135], [5.54, 9.525, 12.984], [4.326, 1.785, 9.761], [3.757, 6.841, 19.078], [6.336, 0.711, 5.233], [4.718, 7.802, 10.848], [3.337, 5.517, 10.759], [6.229, 2.314, 7.272], [7.538, 7.721, 11.689], [4.546, 1.828, 13.368], [0.662, 1.818, 6.746], [0.393, 9.435, 6.139], [3.767, 2.085, 8.206], [6.037, 2.273, 5.674], [2.039, 2.406, 6.17], [8.977, 3.139, 7.944], [6.831, 1.205, 8.273], [10.219, 0.763, 12.036], [0.237, 0.528, 5.84], [6.647, 10.227, 7.652], [4.456, 2.57, 5.534], [3.451, 2.866, 6.789], [8.953, 8.536, 11.495], [1.895, 8.942, 5.697], [2.148, 4.508, 11.21], [9.952, 2.892, 6.661], [6.951, 3.549, 5.163], [3.434, 4.455, 7.071], [9.718, 8.455, 5.546], [8.378, 7.651, 6.081], [4.491, 2.948, 10.923], [1.818, 3.316, 10.15], [3.227, 8.516, 6.552], [9.218, 9.987, 12.116], [0.733, 5.247, 11.418], [1.287, 0.444, 12.316], [3.613, 6.975, 6.224], [0.558, 5.449, 16.82], [6.118, 5.667, 10.639], [6.135, 9.835, 6.154], [8.626, 6.178, 9.824], [0.512, 7.299, 8.99], [10.079, 7.509, 12.072], [0.296, 9.447, 7.752], [5.799, 5.492, 6.529], [7.598, 6.178, 11.089], [1.415, 9.462, 10.223], [1.366, -0.189, 21.074], [5.2, 8.565, 20.595], [8.368, 5.198, 17.043], [-0.003, -0.185, 22.547], [2.428, 3.472, 15.483], [9.202, 1.561, 22.174], [1.365, 6.811, 21.073], [9.202, 8.559, 22.177], [2.665, 3.762, 12.576], [1.041, 6.874, 18.923], [6.169, -0.192, 18.909], [9.014, 6.964, 18.658], [5.246, 6.814, 22.553], [5.04, 8.374, 18.463], [8.057, -0.189, 22.602], [4.731, 5.133, 18.52], [2.477, 1.561, 20.79], [9.947, 5.19, 18.504], [0.99, 1.478, 16.908], [7.511, 0.345, 14.951], [-0.002, 6.814, 22.547], [8.057, 3.312, 22.601], [3.95, 8.56, 22.178], [6.614, 6.811, 21.079], [5.655, 4.478, 16.76], [10.45, 5.067, 20.59], [2.161, -0.225, 16.863], [7.725, 1.561, 20.791], [1.024, 8.549, 16.81], [8.991, -0.114, 18.676], [7.417, 3.449, 17.144], [1.365, 3.311, 21.073], [7.595, -0.153, 17.178], [8.057, 6.81, 22.604], [5.246, -0.187, 22.552], [7.726, 5.062, 20.79], [3.554, 10.253, 15.298], [5.12, 1.661, 18.564], [7.728, 8.56, 20.791], [5.246, 3.313, 22.553], [3.949, 5.061, 22.179], [3.906, 3.256, 18.897], [1.036, 3.283, 18.902], [3.95, 1.56, 22.18], [7.555, 7.074, 16.992], [6.372, 6.759, 18.733], [10.451, 8.566, 20.59], [5.199, 5.066, 20.596], [2.51, 6.211, 15.244], [-0.003, 3.312, 22.545], [2.805, 3.312, 22.601], [8.783, 8.681, 16.815], [7.493, 3.196, 15.01], [10.186, 1.587, 18.474], [6.413, 3.272, 18.934], [6.615, -0.19, 21.08], [6.229, 8.88, 16.802], [9.028, 3.329, 18.568], [6.175, 1.504, 16.847], [2.805, -0.189, 22.602], [2.439, 6.97, 17.366], [10.45, 1.566, 20.588], [2.479, 8.562, 20.787], [1.069, -0.183, 18.875], [9.202, 5.061, 22.175], [6.614, 3.312, 21.079], [5.199, 1.566, 20.595], [2.439, 3.015, 17.483], [3.466, 1.212, 17.565], [2.804, 6.811, 22.6], [10.221, 8.617, 18.42], [2.477, 5.062, 20.789], [0.063, 5.617, 13.838], [5.076, 4.363, 13.308], [10.238, 3.353, 15.255], [9.581, 1.716, 13.157], [6.757, 6.549, 15.219], [4.534, 6.931, 16.768], [4.868, 5.787, 14.955], [4.483, 7.201, 13.425], [8.926, 2.111, 14.877], [5.381, 0.327, 14.633], [8.814, 1.597, 16.782], [3.299, 8.984, 17.836], [2.95, 4.995, 17.567], [1.158, 4.83, 15.165]]}, "run_times": ["melt and quench of 2 cells with the learned potential PET-MAD, 64 runs (158 atoms): 1,996 to 6,061 s each on 4 vCPUs (AMD EPYC, Intel Xeon).", "r²SCAN relaxation, 128 runs (158 atoms): 222 to 3,724 s each on 16 vCPUs (AMD EPYC, Intel Xeon).", "HSE06 single point, 4 runs (158 atoms): 370 to 707 s each on 16 vCPUs (AMD EPYC, Intel Xeon)."]}